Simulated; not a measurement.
{"formula": "MgBr2·6H2O", "space_group": "C2/m", "property": "electric field gradients and quadrupole couplings", "method": {"name": "r²SCAN+rVV10", "program": "dft", "known_error": "In our tests on 74 crystals, 83 quadrupole couplings of various elements lay typically 10% from the measured ones, and within 25% four times in five, though small ones can be far off."}, "notes": ["The gradients are for atoms at rest. Vzz is the tensor's principal value of largest size. A coupling is the size of eQVzz/h, for the isotope's tabulated quadrupole moment Q (Stone, IAEA, INDC(NDS)-0833, 2021). A site's number counts its element's sites in the structure's order.", "Our tests had no ²H. Where water or a CH₃, NH₃ or NH₄ group turns, a measured coupling is an average, and can be far smaller.", "The remaining notes are on the crystal's structure and ground state.", "In a crystal of molecules, the gap in r²SCAN+rVV10 was typically 35 to 45% narrower than by G₀W₀ in our tests."], "structure": {"cell": {"a": 10.143, "b": 7.033, "c": 6.25, "beta": 92.86}, "sites": [["Mg", "2a", 0, 0, 0], ["O", "4i", 0.1946, 0, 0.1089], ["O", "8j", 0.047, 0.211, 0.7881], ["H", "4i", 0.2324, 0, 0.2553], ["H", "4i", 0.2669, 0, 1.0134], ["H", "8j", 0.0182, 0.299, 0.2756], ["H", "8j", 0.1185, 0.2001, 0.6914], ["Br", "4i", 0.315, 0, 0.6094]], "relaxed_in": "r²SCAN+rVV10", "starting_structure": "a calculated one from the Materials Project"}, "values": {"sites": {"Mg": {"Vzz_1e21_V_per_m2": -0.154, "asymmetry": 0.4, "isotope": "25Mg", "quadrupole_coupling_size_MHz": 0.743, "highest_NQR_line_MHz": 0.216}, "O1": {"Vzz_1e21_V_per_m2": -16.0, "asymmetry": 0.69, "isotope": "17O", "quadrupole_coupling_size_MHz": 9.88, "highest_NQR_line_MHz": 2.75}, "O2": {"Vzz_1e21_V_per_m2": -14.9, "asymmetry": 0.75, "isotope": "17O", "quadrupole_coupling_size_MHz": 9.25, "highest_NQR_line_MHz": 2.55}, "H1": {"Vzz_1e21_V_per_m2": 3.77, "asymmetry": 0.14, "isotope": "2H", "quadrupole_coupling_size_MHz": 0.261, "highest_NQR_line_MHz": 0.205}, "H2": {"Vzz_1e21_V_per_m2": 4.1, "asymmetry": 0.13, "isotope": "2H", "quadrupole_coupling_size_MHz": 0.283, "highest_NQR_line_MHz": 0.222}, "H3": {"Vzz_1e21_V_per_m2": 3.7, "asymmetry": 0.13, "isotope": "2H", "quadrupole_coupling_size_MHz": 0.256, "highest_NQR_line_MHz": 0.2}, "H4": {"Vzz_1e21_V_per_m2": 3.99, "asymmetry": 0.12, "isotope": "2H", "quadrupole_coupling_size_MHz": 0.276, "highest_NQR_line_MHz": 0.215}, "Br": {"Vzz_1e21_V_per_m2": 4.58, "asymmetry": 0.17, "Vzz_axis": "at 42° to the line to its nearest atom, an H", "isotope": "79Br", "quadrupole_coupling_size_MHz": 34.2, "highest_NQR_line_MHz": 17.2}}}, "ground_state": {"method": "r²SCAN+rVV10", "program": "dft", "energy_above_hull_meV_per_atom": 0, "magnetic_order": "none"}, "notes_on_the_results": {"notes": ["By Löwdin's projections, Br's p orbital along the axis of Vzz holds 1.84 electrons, and the two across it 1.89 each on average. These counts move charge from anions to cations, so they compare only between sites with like neighbours, and to about 0.03 electron. In our tests an imbalance of under 0.2 electron followed the gradient poorly."]}, "run_times": {"this_property": ["r²SCAN+rVV10 single point with electric field gradients (21 atoms, 180 k-points): 6 s on 16 vCPUs (AMD EPYC).", "r²SCAN+rVV10 single point (21 atoms, 180 k-points): 8 s on 16 vCPUs (AMD EPYC).", "Together these used 3.7 vCPU-minutes."]}}